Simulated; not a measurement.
{"formula": "VMnNiPt", "space_group": "Pmmm", "property": "surface energy and work function", "of": {"face": "(0 0 1)", "terminations": ["VMn, with NiPt at 1.89 Å beneath it as cut", "NiPt, with VMn at 1.89 Å beneath it as cut"]}, "method": {"name": "r²SCAN on a slab", "program": "dft", "known_error": "In our r²SCAN tests on four faces of Fe and Ni, work functions were 0.25 to 1.0 eV too low, and Fe's mean surface energy matched measurement; other magnets' are untested."}, "notes": ["The slab was started in the crystal's magnetic order, and no other was tried at the face.", "The surface stress is rough: in our test on one face of a metal, it went from 0.8 to 1.9 N/m with the mesh and the thickness.", "The moments are sizes, for each element's outermost atoms, however deep those lie. Each is within a sphere whose radius is about 0.4 of its atom's shortest bond, so a change in that bond at the face changes the value by that alone.", "The cut breaks 14.4 Mn–Ni (2.65 Å), 14.4 Mn–Pt (2.66 Å), 14.4 V–Ni (2.66 Å) and 14.4 V–Pt (2.65 Å) bonds per nm², for the two new faces together.", "The slab's two sides differ, so its energy and stress are their means, and any pair of numbers is in the order of the terminations.", "The slab is bare and stoichiometric. A learned potential (PET-OMat) chose its cut and starting positions, from which r²SCAN relaxed it, with its middle held. A reconstruction may have been missed, and no other thickness was tried.", "The values leave out spin–orbit coupling.", "The remaining notes are on the crystal's structure and ground state.", "r²SCAN can give a metal moments that are too large, or that the real one lacks, and can choose the wrong order."], "values": {"mean_surface_energy_J_per_m2": 2.49, "work_function_eV": [4.7, 4.66], "mean_tensile_surface_stress_averaged_over_directions_N_per_m": 1.1, "outer_atoms_move_out_from_slab_middle_A": [{"V": 0.07, "Mn": -0.1}, {"Ni": -0.14, "Pt": -0.07}], "moment_within_spheres_of_topmost_atoms_μB": [{"V": 2.46, "Mn": 3.63, "Ni": 0.47}, {"V": 1.66, "Mn": 3.49, "Ni": 0.52}], "their_moment_within_spheres_in_the_crystal_μB": [{"V": 1.84, "Mn": 3.44, "Ni": 0.4}, {"V": 1.84, "Mn": 3.44, "Ni": 0.4}]}, "structure": {"cell": {"a": 3.73, "b": 3.722, "c": 3.786}, "sites": [["V", "1a", 0, 0, 0], ["Mn", "1f", 0.5, 0.5, 0], ["Ni", "1d", 0.5, 0, 0.5], ["Pt", "1g", 0, 0.5, 0.5]], "relaxed_in": "r²SCAN", "starting_structure": "a calculated one from the Alexandria database", "slab": {"atoms": 12, "thickness_A": 11.4, "surface_cell": {"a": 3.73, "b": 3.72, "gamma": 90.0}}}, "ground_state": {"method": "r²SCAN", "program": "dft", "energy_above_hull_meV_per_atom": 3, "magnetic_order": "ferrimagnetic"}, "run_times": {"this_property": ["The learned potential PET-OMat, first guess at the structure, which DFT may not use (4 atoms): 10 s on 4 vCPUs (Intel Xeon).", "The learned potential PET-OMat, screening and relaxations of candidate slabs, 3 runs (at most 96 atoms): from 24 s (1 face) to 61 s (12 faces) on 16 vCPUs (AMD EPYC), summing to 1.9 min.", "r²SCAN relaxation in a fixed cell, 3 runs (spin-polarised, cell with vacuum): from 35 s (20 atoms, 49 k-points, 4 steps) to 54 s (12 atoms, 100 k-points, 5 steps) on 16 vCPUs, summing to 2.3 min.", "r²SCAN single point, 6 runs (spin-polarised): from 21 s (4 atoms, 4,050 k-points) to 1.7 min (20 atoms, 121 k-points, cell with vacuum) on 16 vCPUs, summing to 5.2 min.", "Together these used 2.5 vCPU-hours.", "These runs were for 3 cuts of its faces together."]}}